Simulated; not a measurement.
{"fragment": "B2", "formula": "B2", "face": "IrAl(110)", "about": "Part of a survey of atoms and small clusters of C, B, Si and P, some with N or O, which a precursor or co-reactant might leave in the thermal atomic layer deposition of IrAl on itself. The slab was cut from the crystal at rev-vdW-DF2's lattice (a = 3.006 Å), and is 6.5 Å thick, with its lowest 50% of atoms held and Al and Ir outermost. In rev-vdW-DF2 it had the lowest surface energy, by only 1 to 3%, of 8 endings of 5 low-index faces that aren't polar, each in its smallest cell, at chemical potentials midway between those of the film's equilibria with its two neighbouring solids. In rev-vdW-DF2's tests of this slab with Cl, CO and an adatom, a finer k-mesh than the energies' moved an energy of adsorption by up to 0.04 eV (2.2%), a wider cell (where the site was the same) by 0.02 eV (1.0%), and more held layers by 0.08 eV (4.1%), where the percentages are of those energies' mean size.", "method": "Plane-wave PAW DFT. rev-vdW-DF2 made the structures and vibrations, from starts that learned potentials proposed, and r²SCAN+rVV10, optB88-vdW and RPBE are single points on those structures. optB88-vdW is close kin to rev-vdW-DF2, so their agreement shows little, and RPBE has no dispersion, so it binds large fragments too weakly. A star marks what is adsorbed. Each fragment is alone in its cell on a clean face, where a film that grows is crowded and rough. Energies are electronic, with no zero-point energy unless they say so. The slab is Al32Ir32, with its lowest 32 atoms held, in a cell of 1.02 nm² by 20 Å, with a dipole correction. Its k-mesh is 2×2 shifted for structures and 3×3 for energies, which are extrapolated from a Gaussian smearing of 0.2 eV. Each energy had a search for lower electronic states. rev-vdW-DF2's also tested for a magnet, and the other methods have spin only where it found one. Free molecules and solids were relaxed in rev-vdW-DF2 too, in cells and meshes of their own, and each method has one cutoff for them and the slab. Atoms count as bonded within 1.22 times the sum of their covalent radii plus 0.1 Å, and hollows of different stacking aren't told apart. Wavenumbers are with the slab held still, so by the reduced mass the stretch of a bond to one of its atoms is too low, by up to about half where that atom is much the lighter.", "search": "The learned potential PET-MAD relaxed 40 starts, which were made by docking it at random sites. It then tried 16 changes to the lowest. Another learned potential relaxed 48 more starts. DFT relaxed 2 of the proposed structures.", "known_errors": ["Against 9 binding energies of H, O and small molecules on Ru, Rh and Ir, derived from measurements, the mean absolute error was 0.33 eV (29% of the mean size) in rev-vdW-DF2, 0.49 (43%) in r²SCAN+rVV10, 0.33 (29%) in optB88-vdW and 0.29 (25%) in RPBE. In rev-vdW-DF2, all of them were too strong. RPBE's error is mostly that of NH₃ and two alkanes, which it binds too weakly or not at all. In rev-vdW-DF2, 7 differences between them of over 0.2 eV (0.61 on average) were 25% off, and 100% had the right sign. So rev-vdW-DF2 missed our pass mark (0.2 eV and 25%, with differences under 50% off and 85% right in sign). Trends between faces are barely tested. No measured case had a halogen, a precursor or a large ligand, or was on Mo or a compound.", "No measured case had B, Si, P, a bare cluster or a C–C scission, and the error in an energy of formation grows with each atom.", "A random 75 early fragments were searched again, about three times as hard and from another seed. In rev-vdW-DF2 that found a state over 0.1 eV lower (3% of a mean formation energy) in 6 of them, by at most 0.8 eV. The larger ones among them had had about 50 to 65 starts on PET-MAD, where later ones have 112."], "formation_energy_eV": {"reaction": "2 BH3(g) → B2* + 3 H2(g)", "rev-vdW-DF2": -1.16, "r²SCAN+rVV10": -1.3, "optB88-vdW": -0.87, "RPBE": -0.62, "range": "0.68 eV, 69% of their mean size (0.43 eV without RPBE)", "signs": "agree"}, "formation_energy_per_atom_eV": {"rev-vdW-DF2": -0.58, "r²SCAN+rVV10": -0.65, "optB88-vdW": -0.44, "RPBE": -0.31}, "in_rev-vdW-DF2": {"bonded": "B to 1 Al and 2 Ir; B to 2 Al and 2 Ir", "bonds_to_the_slab_Å": {"B1–Ir(s)": [2.04, 2.06], "B1–Al(s)": [2.08], "B2–Al(s)": [2.06, 2.11], "B2–Ir(s)": [2.22, 2.27]}, "own_bonds_Å": {"B1–B2": 1.7}, "bader_charge_e": -0.91, "bader_charges_e": {"B1": -0.14, "B2": -0.77}, "work_function_eV": {"clean": 5.22, "with_it": 5.13}, "d_band_centre_of_the_bonded_atoms_when_clean_eV": -1.69, "largest_move_of_a_slab_atom_Å": 0.64, "wavenumbers_cm-1": "351 389 560 591 616 844", "poses_and_their_eV_above_it_on_the_structures_mesh": [["B to 2 Al and 1 Ir (×2)", -0.03], ["B to 1 Al and 2 Ir; B to 2 Al and 2 Ir", 0.0]], "structure_Å": "B1 0.00 0.00 1.02; B2 -0.30 1.65 0.77; Al(s) -1.77 0.41 0.01; Ir(s) 1.47 0.72 -0.20; Ir(s) -0.26 -1.70 -0.12; Al(s) 0.75 3.32 0.02; Ir(s) -1.87 3.01 -0.16"}, "run_times": ["a search for a fragment's poses with the learned potential PET-MAD (66 atoms): 91 s on 16 vCPUs (AMD EPYC).", "relaxations with a learned potential, and not DFT (66 atoms): 5 s on one shared H100.", "rev-vdW-DF2 relaxation of a slab, 3 runs (64 to 66 atoms): 18 to 138 s each on 16 vCPUs (AMD EPYC, Intel Xeon).", "rev-vdW-DF2 single point on a slab, with a search for lower electronic states, 4 runs (64 to 66 atoms): 11 to 174 s each on 16 vCPUs (AMD EPYC).", "r²SCAN+rVV10 single point on a slab, with a search for lower electronic states, 2 runs (64 to 66 atoms): 68 to 153 s each on 16 vCPUs (AMD EPYC).", "optB88-vdW single point on a slab, with a search for lower electronic states, 2 runs (64 to 66 atoms): 19 to 35 s each on 16 vCPUs (AMD EPYC).", "RPBE single point on a slab, with a search for lower electronic states, 2 runs (64 to 66 atoms): 17 to 28 s each on 16 vCPUs (AMD EPYC, Intel Xeon).", "rev-vdW-DF2 force constants of an adsorbate by finite differences in the DFT code (66 atoms): 88 s on 16 vCPUs (AMD EPYC)."]}